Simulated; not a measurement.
{"formula": "YAlIrO6", "space_group": "P-31c", "property": "magnetic ordering temperature, exchange couplings and magnons", "method": {"name": "r²SCAN linear response, with a classical Monte Carlo", "program": "The DFT code and UppASD 6.0.2", "known_error": "On insulators it came within a fifth of the measured ordering temperature for 10 of 16 in our first test, but within a quarter for only 3 of 11 in a second, where it gave 0.5 to 5 times the measured one."}, "notes": ["These values belong to the calculated collinear order, which may well not be the real one, and another order would have others.", "The spins are turned slightly, with all the electrons free to relax, and the energy is mapped on E = −Σ J e·e over pairs of unit vectors, so a positive J favours parallel spins.", "The response is on a k-mesh of 64 points, with 372 empty bands and a smearing of 0.05 eV.", "The model leaves out anisotropy, which can hold a collinear order against a small gain.", "The Curie–Weiss temperature is much rougher than an ordering temperature, and can have the wrong sign where couplings compete.", "A coupling's neighbours are the number of such pairs that an atom of its first site has, on average.", "With the same couplings, quantum spins S would have mean-field and Curie–Weiss temperatures (S + 1)/S times as large as these classical ones.", "The values leave out spin–orbit coupling.", "The remaining notes are on the crystal's structure and ground state.", "The magnetic orders were compared without spin–orbit coupling, which is strong on Ir, and can change which is lowest.", "r²SCAN can choose the wrong magnetic order, or give one to a crystal that really has none."], "caution": "Some of these results are doubtful; see the notes after them.", "structure": {"cell": {"a": 5.009, "c": 9.732}, "sites": [["Y", "2b", 0, 0, 0], ["Al", "2c", "1/3", "2/3", 0.25], ["Ir", "2d", "2/3", "1/3", 0.25], ["O", "12i", 0.0043, 0.3643, 0.143]], "relaxed_in": "r²SCAN", "starting_structure": "a calculated one from the Alexandria database"}, "values": {"neel_temperature_K": null, "mean_field_temperature_K": null, "curie_weiss_temperature_K": -337, "model_keeps_the_order": false, "magnon_bandwidth_meV": null, "mean_spins_with_what_they_induce_μB": {"Ir": 2.78}, "chief_couplings": [{"pair": "Ir–Ir", "distance_Å": 5.01, "neighbours": 6, "spins": "67% opposed", "J_meV": -12.6}, {"pair": "Ir–Ir", "distance_Å": 5.66, "neighbours": 4, "spins": "half opposed", "J_meV": -1.6}, {"pair": "Ir–Ir", "distance_Å": 5.66, "neighbours": 2, "spins": "parallel", "J_meV": -0.6}, {"pair": "Ir–Ir", "distance_Å": 7.56, "neighbours": 6, "spins": "opposed", "J_meV": -0.6}]}, "ground_state": {"method": "r²SCAN", "program": "dft", "energy_above_hull_meV_per_atom": 18, "magnetic_order": "antiferromagnetic", "kind_of_order_is_decided_in_this_method": false}, "notes_on_the_results": {"notes": ["In this calculation it is an insulator. The moment on O (0.18 μB) counts as induced, and not as a spin.", "All of one atom's couplings add up to: Ir +22.7 meV. In such a sum each counts as positive where it favours this order. The model fades them out between 7 and 14 Å, and each sum is of the faded ones, though the chief couplings are given whole. Pairs that the crystal's symmetry relates have different couplings in this order, which no Heisenberg model on a rigid lattice would give. The couplings are therefore averaged, and then add up to: Ir +27.2 meV. In the model, parallel spins lie 57 meV per spin above this order, with the structure held.", "Cooled in UppASD, the model ends in a spiral or canted state, 4.6 meV per spin below this order. That gain is 25.2% of the cooled state's energy. In that state the Ir–Ir pairs at 5.01 Å that are parallel in this order have a mean cosine of −0.50, and the Ir–Ir pairs at 5.01 Å that are opposed in this order have a mean cosine of −0.50. That is for the averaged couplings. With those that were calculated, a small turn lowers this order's energy markedly, so a canted state or another order may lie lower.", "In a classical Monte Carlo (UppASD) the cooled state orders at 47 K, against 141 K in mean field. Since that state isn't the collinear order that was calculated, neither of its temperatures is given as a value. Couplings from small turns may not hold so far from the calculated order, so they suggest only that turning some spins would lower it. In two directions or three the order has next to no stiffness against a slow twist, since its couplings are weak there, or cancel. The Monte Carlo's figure then rests on what little holds the order together, and on the shape of the sample that was simulated, so it isn't given as a value. Whether and where the real crystal orders would also depend on quantum fluctuations and on the anisotropy, which is left out.", "The remaining notes are on the crystal's structure and ground state.", "The magnetic order is undecided, since the states that were compared may fill their orbitals differently.", "Without a U, the gap in r²SCAN of a compound with moments on an open d shell can be several times too narrow."]}, "run_times": {"this_property": ["r²SCAN single point (36 atoms, 45 k-points, spin-polarised, light settings): 12 s on 16 vCPUs (AMD EPYC).", "r²SCAN single point with exchange couplings (36 atoms, 64 k-points, spin-polarised): 18 min on 16 vCPUs (AMD EPYC).", "UppASD, classical Heisenberg Monte Carlo temperature scan with the model's ground state (4 spins and 244 couplings per cell, supercells of some thousands of spins): 35 s on 16 vCPUs (Intel Xeon).", "Together these used 5.1 vCPU-hours."]}}